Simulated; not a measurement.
{"formula": "LaZn3Al", "space_group": "Cmme", "property": "relaxed structure and formation energy", "method": {"name": "r²SCAN", "program": "dft", "known_error": "On alloys and other crystals with few anions or none in our tests, it missed measured formation enthalpies by 0.05 eV per atom and volumes by 1.5% on average. Its competing phases and elements may have used any of our builds. Put on one zero, their energies agreed within 0.13 meV per atom in nine of ten, but about one magnetic run in fifty ended in another state."}, "notes": ["A learned potential took the relaxation's first steps, and DFT finished it. No distortion of lower symmetry was looked for, except any that an order of spins or orbitals brings, so the crystal may be unstable against one.", "The hull is built from a list of measured and predicted phases of these elements, in the same method. Most of those were relaxed by a learned potential and then loosely by DFT, which in a few left the potential's cell as it was.", "The states at the Fermi level are averaged over about 0.1 eV.", "A label such as Zn1 counts that element's sites, in the structure's order.", "The formation energy is relative to double hcp La, hcp Zn and fcc Al."], "caution": "Some of these results are doubtful; see the notes after them.", "values": {"formation_energy_eV_per_atom": -0.439, "energy_above_hull_meV_per_atom": 1, "cohesive_energy_eV_per_atom": 2.83, "band_gap_eV": 0.0, "states_at_fermi_level_per_eV_per_atom": 0.47, "unenhanced_sommerfeld_coefficient_mJ_per_K2_per_mol_of_atoms": 1.11, "density_g_per_cm3": 6.14, "volume_Å3_per_atom": 19.6, "magnetic_order": "none", "dimensions_of_bonding": 3, "is_polar": false, "nearest_neighbours_Å": {"Zn–Zn": 2.5, "Zn–Al": 2.59, "La–Zn": 3.24}, "neighbours": {"La": "12 Zn at 3.24 to 3.43 Å and 4 Al at 3.42 Å", "Zn1": "6 Zn (4 at 2.55 and 2 at 3.03 Å), 2 Al at 3.02 Å and 4 La at 3.43 Å [distorted cuboctahedron]", "Zn2": "3 Zn (1 at 2.50 and 2 at 2.55 Å), 2 Al at 2.59 Å and 4 La (1 at 3.24, 2 at 3.28 and 1 at 3.29 Å)", "Al": "6 Zn (4 at 2.59 and 2 at 3.02 Å), 2 Al at 3.03 Å and 4 La at 3.42 Å [distorted cuboctahedron]"}, "lowest_mixture_of_other_formulas": [{"formula": "LaZn4", "space_group": "Cmcm", "share_of_atoms": 0.5, "formation_energy_eV_per_atom": -0.372, "structure_is_from": "the Materials Project"}, {"formula": "LaZn2Al2", "space_group": "I4/mmm", "share_of_atoms": 0.5, "formation_energy_eV_per_atom": -0.507, "structure_is_from": "the Materials Project"}], "energy_above_that_mixture_meV_per_atom": 1}, "structure": {"cell": {"a": 6.064, "b": 10.702, "c": 6.039}, "sites": [["La", "4g", 0, 0.25, 0.2504], ["Zn", "4a", 0.25, 0, 0], ["Zn", "8m", 0, 0.1333, 0.7548], ["Al", "4b", 0.25, 0, 0.5]], "relaxed_in": "r²SCAN", "before_relaxation": {"source": "a guess, made by putting other elements into another crystal's structure, and relaxing or resizing it with learned potentials", "space_group": "Cmme", "cell": {"a": 6.056, "b": 10.413, "c": 6.064}, "sites": [["La", "4g", 0, 0.25, 0.2524], ["Zn", "4a", 0.25, 0, 0], ["Zn", "8m", 0, 0.1312, 0.7576], ["Al", "4b", 0.25, 0, 0.5]]}}, "notes_on_the_results": {"notes": ["Learned potentials relaxed some other structures of this formula and put them higher, and DFT didn't calculate them, so one may still be lower. The nearest is in space group I4mm, and is estimated to lie about 20 meV per atom higher.", "The relaxed crystal is itself among the listed phases, one built by analogy with a form of LaZn₃In.", "No lower state came from starting with parallel or opposed spins."]}, "run_times": {"relaxation_and_ground_state": ["The learned potential PET-MAD, first guess at the structure, which DFT may not use (10 atoms): 18 s on 4 vCPUs (Intel Xeon).", "r²SCAN single point, 8 runs (10 atoms): from 13 s (180 k-points, light settings) to 26 s (180 k-points, spin-polarised, light settings) on 4 vCPUs (AMD EPYC), summing to 2.5 min.", "r²SCAN single point, 4 runs (20 atoms, spin-polarised, light settings): from 8 s to 12 s (both of those: 96 k-points) on 16 vCPUs (AMD EPYC), summing to 40 s.", "r²SCAN relaxation (10 atoms, 192 k-points, 6 steps): 8 s on 16 vCPUs (AMD EPYC).", "r²SCAN single point with band energies (10 atoms, 240 k-points, bands at 179 k-points): 7 s on 16 vCPUs (AMD EPYC).", "Together these used 26 vCPU-minutes."]}}